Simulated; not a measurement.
{"conductor": "RhAl (CsCl type)", "fault": "a fault with a vector of about [0.58 -0.66 0.5], which began as the Rh-rich antiphase boundary on (2 1 0), with the vector 1/2[1 -1 1]", "series": ["Planar faults in RhAl (CsCl type)", "The transition-metal-rich antiphase boundary on (2 1 0), with the vector 1/2[1 -1 1], in CsCl type conductors"], "method_of_the_energies": "Plane-wave PAW DFT in our DFT code, at 0 K, without vibrations or spin–orbit coupling. The periodic cell has 58 atoms, and two faults about 20 Å apart, which an inversion makes alike. r²SCAN relaxed its atoms (to 0.015 eV/Å, on a coarser mesh, and without the program's test for saddles) and its third vector. The energies are single points on a mesh of 616 k-points in the whole zone, in 2 layers along the normal, with a Gaussian smearing of 0.15 eV extrapolated to none, and with the search for lower electronic states on. Those in PBEsol and RPBE are on r²SCAN's structures, scaled evenly to each method's own bulk volume. The plane waves fade out smoothly around 450 eV in r²SCAN, 450 eV in PBEsol and 450 eV in RPBE. The fault's energy is the excess over the perfect crystal, on the same k-points in the plane, so that much of their error cancels. This fault is off the crystal's composition, so its energy depends on the chemical potential of Al. It's given at that of elemental Al, the highest possible, at which the compound needn't be stable. It falls by 0.80 J/m² for each eV by which that potential is lower.", "method_of_the_resistance": "Landauer transmission at zero bias between two semi-infinite perfect crystals, from plane-wave PAW DFT in our DFT code, in r²SCAN, PBEsol and LAK (the meta-GGA of Lebeda, Aschebrock and Kümmel), all on one structure. The junction's potential comes from a slab of 76 atoms, with about 15 Å or more of each crystal, k-points that span 38 Å or more, a Gaussian smearing of 0.1 eV and no search for lower electronic states. The program then solved that slab again with Fermi–Dirac occupations at 300 K, on k-points that it chose for an error of 2% in the resistance (528 inequivalent ones in r²SCAN, where the table of runs counts the first run's). Each crystal's potential comes from a bulk run of its own. The plane waves fade out smoothly around 450 eV in r²SCAN, 360 eV in PBEsol and 570 eV in LAK. The conductance per area, G, is averaged over the electrons' energies at 300 K, with the atoms at rest, and is summed over 1,382 inequivalent k-points in r²SCAN, which the program refined. With G₁ and G₂ the perfect crystals' ballistic conductances, the specific resistance is 1/G − (1/G₁ + 1/G₂)/2, a formula that takes the arriving electrons' directions to be randomised. 1 fΩ m² is 10⁻¹⁵ Ω m². The junction is one fault of the periodic cell, cut midway to the next on each side, and not relaxed again.", "structure_found_by": "The crystal above a plane was moved by the vector, which has a part along the normal, so that atomic layers are missing or doubled there. The plane's place was chosen to leave it Rh-rich. r²SCAN relaxed that from a shaken start, in its smallest repeat. So it's the sharp fault, with no search for a wider or rebuilt one.", "tests": "For four faults in Cu, Ru and NiAl, a cell about 1.5 times as long, on finer meshes, changed the energy by under 1% and the resistance by under 3%. On 15 ordered grain boundaries in 11 conductors, 25 Å of each crystal in the slab changed the resistance by at most 0.5%. As a second code, SIESTA with TBtrans repeated 21 of our smaller general boundaries and faults in PBEsol, on the same structures and by the same formula. Of those, 9 had guests, and all were drawn at random. Our DFT code's whole resistance differed from SIESTA's by a median 0.9%, and by at most 19%.", "lab_check": "We found no usable measurement of the resistance of a boundary or fault in such a compound. On elemental metals' clean boundaries this method missed its lab check, as in earlier studies, since real polycrystals resisted up to several times as much. These energies haven't been compared with measurements.", "geometry": {"r²SCAN_lattice_constants_A": [2.979, 2.979, 2.979], "further_slide_as_it_relaxed_A": 0.5, "Al_atoms_beyond_the_formula's_per_nm2": -5.0}, "doubts": ["Some of these results are doubtful; see the notes after them."], "energy_at_the_chemical_potential_of_elemental_Al_J_m2": {"r²SCAN": 2.775, "PBEsol": 2.681, "RPBE": 2.403}, "resistance": {"r²SCAN": {"specific_resistance_fOhm_m2": 1.37, "conductance_per_fOhm_m2": 0.2733, "perfect_crystal's_ballistic_conductance_per_fOhm_m2": 0.437, "percent_of_channels_reflected": 37.5, "program's_estimate_of_the_k_sum's_error_in_the_conductance_percent": 0.9}, "PBEsol": {"specific_resistance_fOhm_m2": 1.33, "conductance_per_fOhm_m2": 0.2803, "perfect_crystal's_ballistic_conductance_per_fOhm_m2": 0.447, "percent_of_channels_reflected": 37.3, "program's_estimate_of_the_k_sum's_error_in_the_conductance_percent": 0.9}, "LAK": {"specific_resistance_fOhm_m2": 1.46, "conductance_per_fOhm_m2": 0.2612, "perfect_crystal's_ballistic_conductance_per_fOhm_m2": 0.422, "percent_of_channels_reflected": 38.1, "program's_estimate_of_the_k_sum's_error_in_the_conductance_percent": 0.9}}, "its_range_across_methods_as_percent_of_their_mean": 9.3, "resistivity_that_one_such_fault_across_a_line_every_10_nm_would_add_uOhm_cm": {"r²SCAN": 13.7, "PBEsol": 13.3, "LAK": 14.6}, "copper_by_the_same_methods": {"of": "the mean of six asymmetric high-angle grain boundaries", "specific_resistance_fOhm_m2": {"r²SCAN": 0.185, "PBEsol": 0.184, "LAK": 0.19}, "this_one's_over_that": {"r²SCAN": 7.4, "PBEsol": 7.2, "LAK": 7.7}}, "the_fault": {"about": "In r²SCAN, against the perfect crystal with as many atoms, so that the excess volume and the changes in pairs include the change of composition. An atom is disturbed if its dozen or so nearest neighbours lie, as a root mean square, over 0.26 Å from their places on either side, where one of the wrong element counts as missing.", "repeat's_area_A2": 19.8, "excess_volume_A3_per_A2": 0.32, "disturbed_atoms_per_nm2": 40.3, "thickness_of_their_layer_A": 4.8, "change_in_pairs_within_2.78_A_per_nm2": {"Al–Al": 10.1, "Al–Rh": -30.2, "Rh–Rh": 0.0}, "shortest_distances_A": {"Al–Al": {"here": 2.77, "in_the_bulk": 2.98}, "Al–Rh": {"here": 2.51, "in_the_bulk": 2.58}, "Rh–Rh": {"here": 2.82, "in_the_bulk": 2.98}}, "roomiest_hole's_distance_to_its_atoms_A": {"here": 1.84, "in_the_bulk": 1.67}}, "structure": {"repeat_in_the_plane_A": [[2.9785, 0.0, 0.0], [0.0, 6.6602, 0.0]], "lower_crystal": {"fills_the_heights_below_A": -0.333, "vectors_A": [[-2.9785, 0.0, 0.0], [0.0, -6.6602, 0.0], [0.0, 2.6641, 1.332]], "atoms_A": [["Rh", 0.0, 0.0, 0.0], ["Al", -1.489, 0.666, 1.998]]}, "atoms_between_A": [["Rh", 0.0, 0.0, 0.0], ["Al", 1.489, 4.66, 0.665], ["Rh", 0.0, 2.661, 1.33], ["Al", 1.489, 0.663, 2.004], ["Rh", 0.0, 5.323, 2.652], ["Al", 1.49, 3.322, 3.342], ["Rh", 0.0, 1.323, 3.988], ["Al", 1.49, 5.978, 4.668], ["Rh", 0.0, 3.988, 5.305], ["Al", 1.49, 1.989, 6.024], ["Rh", 0.001, 6.63, 6.618], ["Al", 1.49, 4.633, 7.401], ["Rh", 0.001, 2.649, 7.942], ["Al", 1.49, 0.629, 8.655], ["Rh", 0.001, 5.327, 9.302], ["Rh", 1.49, 2.81, 10.334], ["Al", 0.001, 0.848, 10.981], ["Rh", 1.49, 5.488, 11.693], ["Al", 0.001, 3.504, 12.234], ["Rh", 1.49, 1.507, 13.017], ["Al", 0.001, 6.148, 13.611], ["Rh", 1.49, 4.149, 14.33], ["Al", 0.001, 2.159, 14.967], ["Rh", 1.49, 0.153, 15.647], ["Al", 0.001, 4.815, 16.293], ["Rh", 1.49, 2.814, 16.984], ["Al", 0.001, 0.814, 17.631], ["Rh", 1.49, 5.475, 18.305], ["Al", 0.001, 3.477, 18.97], ["Rh", 1.49, 1.476, 19.635]], "upper_crystal": {"fills_the_heights_above_A": 19.968, "vectors_A": [[-2.9785, 0.0, 0.0], [0.0, -6.6602, 0.0], [0.0, 2.6641, 1.332]], "atoms_A": [["Rh", 1.49, 1.476, 19.635], ["Al", 0.001, 2.142, 21.633]]}}, "notes_on_the_results": {"doubts": ["Its two sides slid by a further 0.5 Å, so its vector is now about [0.58 -0.66 0.5] in the conventional cell's three vectors, and its values aren't those of the ideal antiphase boundary."]}, "run_times": ["r²SCAN relaxation of the bulk, in our DFT code, 2 runs (1 to 2 atoms): 5 to 7 s each on 16 vCPUs (AMD EPYC).", "r²SCAN relaxation of the faulted cell, in our DFT code (58 atoms): 74 s on 16 vCPUs (AMD EPYC).", "r²SCAN single points of the grains' perfect crystals, in our DFT code, 2 runs (2 atoms): 20 to 165 s each on 16 vCPUs (Intel Xeon 6975P-C).", "r²SCAN single point of the bicrystal, in our DFT code (58 atoms): 1,362 s on 32 vCPUs (Intel Xeon).", "PBEsol relaxation of the bulk, in our DFT code (2 atoms): 8 s on one H200.", "PBEsol single point of the bicrystal, in our DFT code (58 atoms): 428 s on 32 vCPUs (Intel Xeon).", "PBEsol single points of the grains' perfect crystals, in our DFT code (2 atoms): 86 s on 16 vCPUs (Intel Xeon 6975P-C).", "RPBE relaxation of the bulk, in our DFT code (2 atoms): 7 s on one H200.", "RPBE single point of the bicrystal, in our DFT code (58 atoms): 741 s on 32 vCPUs (Intel Xeon).", "RPBE single points of the grains' perfect crystals, in our DFT code (2 atoms): 111 s on 16 vCPUs (Intel Xeon 6975P-C).", "r²SCAN single point of elemental Al, in our DFT code (1 atoms): 7 s on one H200.", "PBEsol relaxation of the bulk, in our DFT code (1 atoms): 5 s on 16 vCPUs (AMD EPYC).", "PBEsol single point of elemental Al, in our DFT code (1 atoms): 6 s on 16 vCPUs (AMD EPYC).", "RPBE relaxation of the bulk, in our DFT code (1 atoms): 6 s on 16 vCPUs (AMD EPYC).", "RPBE single point of elemental Al, in our DFT code (1 atoms): 6 s on 16 vCPUs (AMD EPYC).", "r²SCAN transmission in our DFT code (76 atoms): 210 s on one H100.", "PBEsol transmission in our DFT code (76 atoms): 160 s on one H100.", "LAK transmission in our DFT code (76 atoms): 277 s on one H100."]}